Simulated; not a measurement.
{"formula": "CuAlTeSe", "space_group": "Cc", "property": "point defect", "of": {"defect": "Se vacancy"}, "method": {"name": "r²SCAN supercell at one k-point, searched from several starting structures in PBEsol, corrected for its size, and set against HSE06's band edges", "program": "VASP 6.6.1, with our DFT code for the band edges and the permittivity, and pydefect 0.10.1 for the correction", "known_error": "Seven anion vacancies' levels were 0.6 eV from measured ones on average; formation energies were 0.5 eV off for Schottky and Frenkel pairs, nearly all in halides, and a like calculation of neutral oxygen vacancies was 0.8 eV off."}, "notes": ["Charges from +2 to −4 were calculated, in a supercell of 48 atoms whose images lie 10.8 Å apart. There, at one mean-value k-point, away from Γ, VASP relaxed 20 defect structures with PBEsol, and then, with r²SCAN, the best at each charge that the defect held. A relaxation stops, often at its first step in the second functional, once it is predicted to gain under 4 meV more in the first or 8 meV in the second, and that gain is counted. One that runs out of steps may have up to 50 meV left. The size correction (after Kumagai and Oba) uses a static permittivity of 9.6 to 9.9 by axis.", "The remaining notes are on the crystal's structure and ground state.", "r²SCAN puts Cu's and Ag's filled d levels too high, so such a compound's gap is typically 0.6 to 1.1 eV too narrow, and can close."], "caution": "Some of these results are doubtful; see the notes after them.", "structure": {"cell": {"a": 8.228, "b": 8.225, "c": 7.037, "beta": 124.99}, "sites": [["Cu", "4a", 0, 0.1375, 0], ["Al", "4a", 0.0245, 0.3869, 0.499], ["Te", "4a", 0.1355, 0.1218, 0.7498], ["Se", "4a", 0.1385, 0.3758, 0.2491]], "relaxed_in": "r²SCAN", "starting_structure": "a calculated one from the Open Quantum Materials Database"}, "values": {"host_band_gap_eV": 2.16, "stable_charges": [2, 0, -1, -2], "transition_levels": [{"charges": "+2/0", "above_valence_band_eV": 0.22, "below_conduction_band_eV": 1.94}, {"charges": "0/-1", "above_valence_band_eV": 1.18, "below_conduction_band_eV": 0.98}, {"charges": "-1/-2", "above_valence_band_eV": 1.69, "below_conduction_band_eV": 0.47}], "formation_energy_with_fermi_level_at_valence_band_top_eV": {"+2": 2.01, "+1": 3.01, "0": 2.46, "-1": 3.63, "-2": 5.33, "-3": 8.2}, "formation_energy_with_fermi_level_in_mid_gap_eV": 2.46, "growth_for_these_energies": {"favours_the_defect": "most", "chemical_potentials_from_elements_at_0_K_eV": {"Se": -0.98}, "in_equilibrium_with": ["the phases into which the crystal would decompose, in its place", "elemental Cu", "solid CuAlSe₂ from the Materials Project", "solid CuAlTe₂ from the Materials Project", "solid Al₂TeSe₂ (structure by analogy)"]}, "opposite_growth": {"chemical_potentials_from_elements_at_0_K_eV": {"Se": -0.7}, "in_equilibrium_with": ["the phases into which the crystal would decompose, in its place", "solid CuAlSe₂ from the Materials Project", "solid CuAlTe₂ from the Materials Project", "solid Al₂TeSe₂ (structure by analogy)", "solid CuTe from our own calculations"], "adds_to_formation_energy_eV": 0.27}, "unpaired_electrons": {"+2": 0, "0": 0, "-1": 1, "-2": 0}, "capture_of_a_carrier": {"charge_before": -1, "captures": "hole", "zero_phonon_line_eV": 1.18, "relaxation_energy_eV": 0.16, "mean_phonon_energy_meV": 25, "huang_rhys_factor": 6.3, "classical_barrier_to_nonradiative_capture_eV": 1.67, "emission_peak_if_radiative_eV": 1.02, "emission_width_at_300_K_eV": 0.22}}, "ground_state": {"method": "r²SCAN", "program": "our DFT code", "energy_above_hull_meV_per_atom": 16, "magnetic_order": "none"}, "notes_on_the_results": {"notes": ["Aligned by the mean electrostatic potential, HSE06's valence-band top lies 0.59 eV below r²SCAN's, and its conduction-band bottom 0.06 eV above r²SCAN's, whose gap is 1.52 eV with the supercell's settings. These values leave out spin–orbit coupling, which narrows the ground state's gap by 0.05 eV. Unless it is said below, a deep level stays put while those edges move, so its depth changes by that edge's shift.", "The level (+2/0) takes more than one electron at once (negative U), and there the charge +1 lies 0.77 eV higher.", "At a charge of +2, one Al atom nearby moves 1.1 Å away from the site, and then has 1 Se at 2.32 Å, 2 Te at 2.56 Å and 1 Cu at 2.78 Å, while one other Al atom moves 0.9 Å away from the site. At a charge of 0, one Cu atom nearby moves 1.2 Å towards the site, and then has 1 Cu at 2.48 Å, 2 Al at 2.66 Å and 2 Te at 2.78 to 2.98 Å, while one other Cu atom moves 0.9 Å towards the site. At a charge of −1, with one unpaired electron and 62% of the atoms' spin on two Cu, two Al and one Te, one Cu atom nearby moves 1.4 Å towards the site, and then has 1 Cu at 2.43 Å, 2 Al at 2.48 to 2.54 Å and 1 Te at 2.77 Å, while one other Cu atom moves 1.0 Å towards the site. At a charge of −2, one Cu atom nearby moves 1.7 Å towards the site, and then has 2 Al at 2.33 to 2.42 Å and 1 Cu at 2.46 Å, while one other Cu atom moves 0.9 Å towards the site.", "These energies put the crystal 16 meV per atom above its competing phases of other formulas, which is within the functional's error, so it is taken as level with them, which narrows the chemical potentials' range or fixes them.", "At a charge of −1 the defect can capture a hole from the valence-band top, which frees 1.18 eV. The atoms then move, by 4.3 amu^½ Å in mass-weighted distance, and give 0.16 eV to phonons, so the emission peaks at 1.02 eV. Of that relaxation, 0.04 eV is the correction for the cell's size, mostly for the ions' polarisation beyond it. The motion and its forces are only those within the cell. By the forces that set off that motion, the phonons' mean energy is 25 meV, and so the Huang–Rhys factor is 6.3. That makes the band 0.15 eV wide at half its height in the cold, and 0.22 eV at 300 K. The two states' parabolas cross 1.7 eV up, which is the classical barrier to capture without light. Any error in HSE06's gap passes into these energies. Stiff modes rule the phonons' mean energy, so the Huang–Rhys factor is a lower bound. In our tests in GaN, this method's emission peaks were 0.15 to 0.9 eV too low.", "That near the valence-band top, and at so high a charge, (+2/0) may not lie in the gap at all, given the error of the correction for the cell's size.", "With the Fermi level at the valence-band top, the formation energy is 11.36 eV at a charge of −4. By these runs that charge is never stable, and in a larger cell the defect may not keep it.", "The size correction reaches 1.9 eV, so the energy at a charge of −3 is less sure. The level (+2/0) lies inside r²SCAN's own valence band, and would leave the gap if it moved with that edge to HSE06's. Only the nearest neighbours are listed, so longer bonds may be left out."]}, "run_times": {"this_property": ["Our DFT code, r²SCAN single point (8 atoms, 60 k-points): 10 s on 4 vCPUs (Intel Xeon).", "Our DFT code, HSE06 single point with band energies (8 atoms, 60 k-points, bands at 3 k-points): 89 s on 16 vCPUs (Intel Xeon).", "Our DFT code, r²SCAN single point with band energies (8 atoms, 100 k-points, bands at 4 k-points): 20 s on 4 vCPUs (Intel Xeon).", "Our DFT code, r²SCAN DFPT Γ-point phonons, permittivity and Born charges with their ground state (8 atoms, 75 k-points, 320-point k-mesh for the density and further k-points of its own for the field's response): 83 s on 16 vCPUs (AMD EPYC).", "pydefect, finite-size charge corrections, 23 runs: 2 to 3 s each on 4 vCPUs, summing to 49 s.", "Its runs, timed or not, include those on the perfect crystal, and any on an element, but not those behind its hull of competing phases."]}}